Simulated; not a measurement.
{"film": "amorphous In–Zn oxide (In:Zn = 1:1)", "defect": "an oxygen vacancy", "method": "Plane-wave PAW DFT in VASP 6.6.1, with the potentials In_d, Ga_d_GW, Zn, O and H, at 450 eV, in a periodic amorphous cell of about 72 metal atoms, made self-consistent at the one k-point (¼, ¼, ¼). Each run begins with a rough one in PBEsol, which in a charged cell gives a BRMIX warning, as it starts from neutral atoms. Every run is a single point at a structure that r²SCAN relaxed in our DFT code, in a cell that a learned potential had quenched. A defect's structure is a minimum from a search about one site. It needn't be the lowest there, nor its charge the stable one. The cell has one defect for about 100 O, and a uniform background cancels any charge. Its O are matched to the perfect film's by the least movement, which also names any vacant site, and a distance from the defect is from the nearest of that site and its H. The O K edge is the absorption of X-rays by one O's 1s electron, in the dipole approximation, as the mean of three polarisations. The cell is made self-consistent, without spin, with a whole 1s electron or half of one taken from that O and from the cell, in the meta-GGA r²SCAN or LAK. With that density held, the empty levels are found at four special k-points. A line's energy is its level, plus the cost in total energy of the whole hole in the same functional, plus one constant for each method, which puts crystalline ZnO's highest peak at 537.6 eV, the median of seven published spectra, which span 1.1 eV. Lines are Gaussians, 1 eV wide at half height, and there are no vibrations or excitations of a second electron. Everything is for 528 to 548 eV. The edge is where the cross-section first reaches 0.25 Mb, the mean energy is weighted by it, and a peak is a maximum that stands out by 3% of the highest. An initial-state shift is the depth of r²SCAN's 1s level with no hole, less the mean in the perfect cell. For that, the levels of the half of the atoms that lie furthest from the defect are aligned with the perfect cell's. The O is the hydroxyl's, or at a vacancy the one within 4 Å whose level the vacancy changes most, up or down. It's compared with the O at the same site of the perfect film. A film's spectrum would be the mean over all its O. The initial-state shifts aren't corrected for the charged defect's periodic images or background. In, Ga and Zn count as bonded to O within 2.65, 2.35 and 2.5 Å, and to H within 2.45, 2.2 and 2.25, and H to O within 1.3.", "film's_making": "The film is modelled by 7 cubic, periodic and stoichiometric cells of 162 atoms, with no surface and no hydrogen of their own. A learned potential cooled each from a melt, at 10 K/ps from 1,900 to 700 K, at no pressure. 5 more of this film's cells were dropped for beginning to crystallise. r²SCAN relaxed the cells to zero pressure, though a cube keeps a shear stress of about 1 GPa, and aged them: it put a vacancy (neutral, and +2) or a proton at each O, or a hydride beside each metal atom, relaxed, undid that and relaxed again, and kept any form that was over 0.04 eV lower with no O–O or metal–metal bond. A wider search can still find lower ones. A sputtered or ALD film isn't made so, and its structure may differ.", "known_errors": "At three sites in r²SCAN with a whole hole, a 3×3×3 mesh in place of the four k-points changed the cross-section by 1% on average, and moved the edge and peaks by at most 0.1 eV, though a faint peak can come or go. No larger cell was tried, and no second code has repeated a spectrum.", "lab_check": "Six measured peaks of crystalline β-Ga₂O₃, In₂O₃ and Mg(OH)₂ were compared with our nearest ones. On the scale that we had fixed beforehand, from the highest peaks of ZnO and MgO, r²SCAN's with a whole hole were 1.0 eV off on average, or 30% of the peaks' spacing, which misses our bar of 15%. That matched different peaks of MgO, so after seeing the spectra we set the scale here on ZnO alone. On it the miss is 0.5 eV (15%) with a whole hole in either functional, which is no fresh test. Half a hole does as well on the oxides, but gives no separate first peak in the hydroxide. The heights weren't checked, and we found no measured spectrum of a film like these or of a defect.", "series": "O K edges: oxygen vacancies in amorphous In–Zn oxide (In:Zn = 1:1)", "cell": {"name": "cell 6, site 82", "atoms_with_no_defect": "In36 Zn36 O90", "side_Å": 12.78, "film's_density_g/cm³": 6.32}, "charge": "+2", "metals_about_the_vacant_site_in_the_perfect_film": "In4", "atoms_within_4_Å_of_the_defect_or_described_below,_by_their_numbers_in_this_cell,_xyz_in_Å": "the vacant site: 0.00 0.00 0.00; O 144: 0.47 -1.50 -0.34; In 2: 2.08 -0.61 0.41; In 1: -1.68 -1.56 0.41; In 6: -1.02 1.28 -1.69; O 110: -0.76 2.26 0.26; O 112: 1.25 0.35 2.17; O 122: -2.08 -0.51 -1.38; O 143: -2.12 0.15 1.72; In 4: -0.53 1.49 2.27; O 128: 0.06 -0.06 -2.97; Zn 65: -0.84 -1.74 -2.53; O 102: 2.98 0.35 -1.30; Zn 56: 1.76 0.84 -2.69; O 133: 0.62 2.57 -2.21; O 160: -0.89 -2.98 1.71; O 100: -1.29 -3.14 -1.21; In 28: 0.35 -3.61 0.05; O 114: 2.23 2.95 0.54; Zn 36: 2.50 1.86 2.09; In 35: 0.53 3.92 -0.42; In 21: -2.84 2.68 0.80", "about_this_form": ["The perfect film here is a lower form of the cell, to which the search for this defect led."], "O": "atom 112", "is": "the most changed O within 4 Å", "neighbours_(and_how_many_O_each_metal_has)": "Zn at 1.96 Å (4 O), In at 2.11 Å (5 O), In at 2.17 Å (4 O), In at 2.37 Å (6 O)", "from_the_defect_Å": 2.52, "in_the_perfect_film": "Zn at 1.93 Å (4 O), In at 2.06 Å (5 O), In at 2.19 Å (6 O), In at 2.52 Å (5 O)", "moved_from_there_Å": 0.23, "initial-state_shift_in_r²SCAN_eV": 1.08, "of_which_the_change_from_the_perfect_film_eV": 0.6, "absorption_in_the_perfect_film": {"cross-section_in_Mb_at_every_0.5_eV_from_528_eV": {"r²SCAN, whole hole": "0.00 0.00 0.00 0.00 0.03 0.14 0.28 0.43 0.67 0.79 0.75 0.76 0.85 0.80 0.66 0.59 0.58 0.55 0.53 0.52 0.55 0.61 0.63 0.59 0.57 0.57 0.54 0.48 0.47 0.46 0.42 0.36 0.31 0.32 0.35 0.33 0.34 0.37 0.38 0.39 0.40", "r²SCAN, half a hole": "0.00 0.00 0.00 0.01 0.06 0.16 0.30 0.53 0.80 0.96 0.91 0.85 0.88 0.83 0.74 0.72 0.72 0.69 0.65 0.64 0.68 0.73 0.71 0.70 0.72 0.70 0.62 0.59 0.61 0.56 0.46 0.38 0.39 0.41 0.38 0.38 0.41 0.42 0.43 0.44 0.44", "LAK, whole hole": "0.00 0.00 0.00 0.00 0.05 0.18 0.30 0.44 0.67 0.75 0.71 0.75 0.82 0.76 0.65 0.59 0.57 0.53 0.51 0.51 0.54 0.58 0.59 0.55 0.54 0.55 0.53 0.47 0.44 0.44 0.40 0.35 0.31 0.32 0.35 0.33 0.33 0.37 0.38 0.39 0.40"}, "peaks_in_eV_(and_Mb)": {"r²SCAN, whole hole": "532.5 (0.79), 534.1 (0.86), 538.8 (0.63)", "r²SCAN, half a hole": "532.6 (0.97), 538.6 (0.73), 544.4 (0.41)", "LAK, whole hole": "532.4 (0.75), 534.0 (0.82), 538.8 (0.59), 545.0 (0.35)"}, "edge_eV": {"r²SCAN, whole hole": 530.87, "r²SCAN, half a hole": 530.85, "LAK, whole hole": 530.76}, "mean_energy_eV": {"r²SCAN, whole hole": 538.31, "r²SCAN, half a hole": 538.31, "LAK, whole hole": 538.28}}, "absorption_with_the_defect": {"cross-section_in_Mb_at_every_0.5_eV_from_528_eV": {"r²SCAN, whole hole": "0.00 0.00 0.00 0.00 0.00 0.02 0.09 0.24 0.57 0.87 0.91 0.93 0.99 0.94 0.77 0.69 0.73 0.74 0.67 0.63 0.61 0.59 0.53 0.47 0.47 0.49 0.48 0.43 0.34 0.29 0.29 0.29 0.27 0.27 0.28 0.28 0.27 0.26 0.30 0.36 0.41", "r²SCAN, half a hole": "0.00 0.00 0.00 0.00 0.01 0.05 0.14 0.33 0.60 0.82 1.00 1.12 1.10 0.99 0.85 0.81 0.89 0.92 0.89 0.85 0.80 0.73 0.64 0.61 0.64 0.64 0.60 0.49 0.39 0.37 0.36 0.33 0.31 0.32 0.32 0.30 0.28 0.31 0.36 0.40 0.45", "LAK, whole hole": "0.00 0.00 0.00 0.00 0.00 0.03 0.10 0.27 0.61 0.86 0.88 0.91 0.98 0.92 0.75 0.69 0.73 0.72 0.64 0.60 0.58 0.55 0.49 0.44 0.43 0.46 0.45 0.41 0.34 0.28 0.28 0.28 0.27 0.27 0.28 0.28 0.27 0.26 0.30 0.36 0.42"}, "peaks_in_eV_(and_Mb)": {"r²SCAN, whole hole": "534.1 (0.99), 536.3 (0.74), 540.6 (0.49)", "r²SCAN, half a hole": "533.7 (1.13), 536.4 (0.92), 540.2 (0.64)", "LAK, whole hole": "534.1 (0.98), 536.2 (0.73), 540.6 (0.46)"}, "edge_eV": {"r²SCAN, whole hole": 531.52, "r²SCAN, half a hole": 531.33, "LAK, whole hole": 531.47}, "mean_energy_eV": {"r²SCAN, whole hole": 537.9, "r²SCAN, half a hole": 537.97, "LAK, whole hole": 537.87}}, "change_from_the_perfect_film_eV": {"edge": {"r²SCAN, whole hole": 0.66, "r²SCAN, half a hole": 0.48, "LAK, whole hole": 0.7}, "mean energy": {"r²SCAN, whole hole": -0.41, "r²SCAN, half a hole": -0.34, "LAK, whole hole": -0.41}}, "run_times": ["r²SCAN ground state, with core levels and field gradients, in VASP, 2 runs (161 to 162 atoms): 556 to 568 s each on 16 vCPUs (AMD EPYC, Intel Xeon).", "r²SCAN single point with a core hole, and its absorption at that density, in VASP, 2 runs (161 to 162 atoms): 1,454 to 1,964 s each on 16 vCPUs (AMD EPYC, Intel Xeon).", "r²SCAN single point with half a core hole, and its absorption at that density, in VASP, 2 runs (161 to 162 atoms): 1,309 to 1,944 s each on 16 vCPUs (AMD EPYC, Intel Xeon).", "LAK single point with a core hole, and its absorption at that density, in VASP, 2 runs (161 to 162 atoms): 1,950 to 2,541 s each on 16 vCPUs (AMD EPYC, Intel Xeon).", "LAK ground state, with core levels and field gradients, in VASP, 2 runs (161 to 162 atoms): 756 to 995 s each on 16 vCPUs (AMD EPYC, Intel Xeon)."]}